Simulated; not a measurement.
{"formula": "RbNb4Cl11", "space_group": "Pmma", "property": "orbital make-up of the electronic states", "method": {"name": "r²SCAN, with Löwdin's projections of the states", "program": "our DFT code", "known_error": "In our tests on 61 crystals, our DFT code and VASP agreed within 0.05 eV on a centre and 1 point on a share nine times in ten, but another choice of orbitals often changes a share by 10 to 60% of itself, and typically moves a centre by 0.1 eV, or by 0.3 for an early metal's d and 0.7 for a metal's p."}, "notes": ["Our DFT code projects the states on free atoms' orbitals, made orthogonal by Löwdin's method, and our own script averages over energy, so counts and shares are approximate.", "A shell's centre is the mean energy of the middle 80% of its filled states, over all its element's atoms, and its marks are the means around their 10% and 90% points. Its count includes its share of the bonds, so a formally empty shell has one too.", "Energies are from the valence-band top, and states are counted down to −17 eV. A shell may have gaps between its marks, so its centre is a mean and needn't be a level. Weight in a distant band can pull a mark far out, and the centre too.", "The shares of the highest filled and the lowest empty state are means over any states that are degenerate with them. Those within 0.3 eV can differ, since a flatter band nearby can outweigh that state.", "The rest of the states lies in shells that aren't named, such as most elements' outer s, or in no orbital, as between the atoms. Most metals' empty p shells aren't projected on, so their neighbours' counts and shares take in part of that weight.", "These states are calculated without spin–orbit coupling, which would split Rb 4p."], "structure": {"cell": {"a": 16.225, "b": 6.946, "c": 6.755}, "sites": [["Rb", "2e", 0.25, 0, 0.4813], ["Nb", "4g", 0, 0.2867, 0], ["Nb", "4j", 0.1411, 0.5, 0.8811], ["Cl", "2f", 0.25, 0.5, 0.5946], ["Cl", "4i", 0.0829, 0, 0.1409], ["Cl", "4j", 0.085, 0.5, 0.216], ["Cl", "4k", 0.25, 0.2668, 0.0198], ["Cl", "8l", 0.0796, 0.2471, 0.6853]], "relaxed_in": "r²SCAN", "starting_structure": "a measured one from the Crystallography Open Database"}, "values": {"filled_shells": {"Rb 4p": {"electrons_per_atom": 6.0, "centre_eV": -11.57, "lower_mark_eV": -11.6, "upper_mark_eV": -11.5}, "Nb 4d": {"electrons_per_atom": 3.8, "centre_eV": -3.01, "lower_mark_eV": -7.7, "upper_mark_eV": -0.2}, "Cl 3p": {"electrons_per_atom": 5.3, "centre_eV": -4.77, "lower_mark_eV": -6.4, "upper_mark_eV": -3.2}}, "shares_within_0.3_eV_of_the_valence_band_top_percent": {"Nb 4d": 81, "Cl 3p": 15, "the rest": 4}, "shares_within_0.3_eV_of_the_conduction_band_bottom_percent": {"Nb 4d": 80, "Cl 3p": 16, "the rest": 4}, "shares_of_the_highest_filled_state_percent": {"Nb 4d": 82, "Cl 3p": 14, "the rest": 4}, "shares_of_the_lowest_empty_state_percent": {"Nb 4d": 85, "Cl 3p": 12, "the rest": 4}}, "ground_state": {"method": "r²SCAN", "program": "our DFT code", "energy_above_hull_meV_per_atom": 0, "magnetic_order": "none"}, "notes_on_the_results": {"notes": ["The highest energy at which Rb 4p holds most of the states is −11.50 eV, and the next band begins 4.55 eV above that.", "The remaining notes are on the crystal's structure and ground state.", "At its size, the gap in r²SCAN is typically 20 to 40% too narrow, by our tests, and can be under half the real one."]}, "run_times": {"this_property": ["Our DFT code, r²SCAN single point with density of states (32 atoms, 75 k-points, 256-point k-mesh for the density of states): 95 s on 16 vCPUs (AMD EPYC)."]}}